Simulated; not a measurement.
{"step": "Ru(CH2CHCHCH2)(CO)* → Ru(CO)* + CH2CHCHCH2*", "face": "Ru(0001)", "about": "Part of a network of reactions for the thermal atomic layer deposition of Ru on itself. The slab was cut from the crystal at rev-vdW-DF2's lattice (a = 2.711, c = 4.276 Å), and is 6.4 Å thick, with its lowest 50% of atoms held. In rev-vdW-DF2's tests of this slab with Cl, CO and an adatom, a finer k-mesh than the energies' moved an energy of adsorption by up to 0.01 eV (0.5%), a wider cell (where the site was the same) by 0.01 eV (0.6%), and more held layers by 0.07 eV (3.3%), where the percentages are of those energies' mean size.", "method": "Plane-wave PAW DFT in our DFT code. rev-vdW-DF2 made the structures and vibrations, from starts that learned potentials proposed, and r²SCAN+rVV10, optB88-vdW and RPBE are single points on those structures. optB88-vdW is close kin to rev-vdW-DF2, so their agreement shows little, and RPBE has no dispersion, so it binds large fragments too weakly. A star marks what is adsorbed. Each fragment is alone in its cell on a clean face, where a film that grows is crowded and rough. Energies are electronic, with no zero-point energy unless they say so. The slab is Ru64, with its lowest 32 atoms held, in a cell of 1.02 nm² by 25 Å, with a dipole correction. Its k-mesh is 2×2 shifted for structures and 3×3 shifted for energies, which are extrapolated from a Gaussian smearing of 0.2 eV. Each energy had a search for lower electronic states. rev-vdW-DF2's also tested for a magnet, and the other methods have spin only where it found one. Wavenumbers are with the slab held still, so by the reduced mass the stretch of a bond to one of its atoms is too low, by up to about half where that atom is much the lighter. Reactants and products are each at their lowest found, and apart, from runs that aren't among those timed here. Atoms count as bonded within 1.22 times the sum of their covalent radii plus 0.1 Å, and hollows of different stacking aren't told apart.", "search": "The learned potential PET-MAD began 64 scans, and refined the lowest, which it also tried at 24 other places. Another learned potential climbed from 32 copies of the lowest tops. DFT tried 2 of the lowest paths, and a lower one may exist. Moves between sites and conformers are taken to be faster than the step. One calculator jumped between all these structures, which is the likely cause of any warning on its trajectory's energy.", "known_errors": ["Against 15 barriers of small molecules on Ru, Rh, Ir and NiAl, derived from measurements (three are those of functionals that match molecular beams, one of them RPBE), the mean absolute error was 0.41 eV (46% of the mean size) in rev-vdW-DF2, 0.50 (55%) in r²SCAN+rVV10, 0.35 (39%) in optB88-vdW and 0.16 (18%) in RPBE. On average rev-vdW-DF2 put the 7 from the gas 0.56 eV (77%) too low, the 5 splittings on the surface 0.29 eV (31%) too low and the 3 recombinations 0.28 eV (22%) too high. In rev-vdW-DF2, 29 differences between them of over 0.2 eV (0.87 on average) were 58% off, and 86% had the right sign. So rev-vdW-DF2 missed our pass mark (0.2 eV and 25%, with differences under 50% off and 85% right in sign). RPBE met it. Trends between faces are barely tested. No measured case had a halogen, a precursor or a large ligand, or was on Mo or a silicide.", "In all 26 whole reactions that were checked against tabulated enthalpies (of metal halides, carbonyls and RuO₄), all four methods put the way from the gaseous precursor to the film too far uphill, by a mean 1.6 to 1.9 eV a molecule (47% to 57% of the mean size). Their spread doesn't show this error, and how it's shared among the steps is unknown.", "A random 162 steps were searched again on PET-MAD alone, about three times as hard and from another seed. In rev-vdW-DF2 its top was over 0.1 eV lower (about 14% of a typical barrier) in 24, and that much higher in 11. Only 10 of the lower ones were converged saddles that lead to the products, and those were at most 0.5 eV lower.", "As a test of the program alone, VASP made r²SCAN+rVV10 single points on the same structures for 1099 steps of smaller fragments without spin. Its barriers differed from our DFT code's by a mean 0.004 eV (0.6% of their mean size), and by at most 0.03."], "outcome": "The top is a saddle that was converged on DFT's forces, with a negative curvature along its mode. DFT relaxations from its two sides gave the structures before and after it. Those could stop at 0.05 eV/Å, so either may be a shelf and no true minimum.", "top_above_the_reactants_eV": {"rev-vdW-DF2": 0.59, "r²SCAN+rVV10": 0.59, "optB88-vdW": 0.62, "RPBE": 0.63, "range": "0.04 eV, 7% of their mean size (0.03 eV without RPBE)"}, "reaction_energy_eV": {"rev-vdW-DF2": 0.16, "r²SCAN+rVV10": 0.13, "optB88-vdW": 0.24, "RPBE": 0.19, "range": "0.11 eV, 61% of their mean size (0.11 eV without RPBE)", "signs": "agree"}, "rates": {"about": "By transition-state theory, at kT/h over the highest in free energy of the top and the two sides, with no tunnelling, diffusion or count of equivalent paths. Where two fragments meet, a constant is per site, and is to be multiplied by both coverages. The adsorbate's atoms vibrate harmonically on a rigid slab, with imaginary modes and those under 50 cm⁻¹ raised to that, which understates the entropy of what is loosely bound.", "°C": [200, 300, 400], "forward": {"rev-vdW-DF2_zero_point_change_to_the_top_eV": -0.04, "rev-vdW-DF2_prefactor_over_the_top_at_300_°C_per_s": "5.6e+12", "log10_rate_constant_per_s": {"rev-vdW-DF2": [6.9, 7.9, 8.7], "r²SCAN+rVV10": [6.9, 7.9, 8.7], "optB88-vdW": [6.5, 7.6, 8.4], "RPBE": [6.4, 7.5, 8.3], "range": [0.5, 0.4, 0.4], "range_without_RPBE": [0.4, 0.3, 0.3]}}, "backward": {"rev-vdW-DF2_zero_point_change_to_the_top_eV": -0.02, "rev-vdW-DF2_prefactor_over_the_top_at_300_°C_per_s": "7.3e+12", "log10_rate_constant_per_s": {"rev-vdW-DF2": [8.5, 9.3, 9.8], "r²SCAN+rVV10": [8.2, 9.0, 9.6], "optB88-vdW": [9.0, 9.7, 10.2], "RPBE": [8.4, 9.2, 9.8], "range": [0.8, 0.7, 0.6], "range_without_RPBE": [0.8, 0.7, 0.6]}}}, "in_rev-vdW-DF2": {"apart": {"Ru(CH2CHCHCH2)(CO)*": "Ru to 3 Ru; C to 1 Ru (×3); C to 2 Ru; H to 1 Ru", "Ru(CO)*": "Ru to 3 Ru; C to 1 Ru", "CH2CHCHCH2*": "C to 1 Ru (×2); C to 3 Ru (×2)"}, "along_the_path": {"before": {"eV_against_the_top_on_the_structures_mesh": -0.24, "parting_Ru1–C2_Å": 2.36, "bonded": "Ru to 4 Ru; C to 1 Ru (×2); C to 2 Ru; C to 3 Ru"}, "top": {"eV_against_the_top_on_the_structures_mesh": 0.0, "parting_Ru1–C2_Å": 3.2, "bonded": "Ru to 3 Ru; C to 1 Ru (×2); C to 3 Ru; C to 2 Ru"}, "after": {"eV_against_the_top_on_the_structures_mesh": -0.06, "parting_Ru1–C2_Å": 3.67, "bonded": "Ru to 3 Ru; C to 1 Ru (×2); C to 2 Ru (×2); H to 1 Ru"}}, "at_the_top": {"bonds_to_the_slab_Å": {"Ru1–Ru(s)": [2.4, 2.46, 2.54], "C2–Ru(s)": [2.19], "C5–Ru(s)": [2.48, 2.49, 2.53], "C7–Ru(s)": [2.13], "C9–Ru(s)": [2.29, 2.36]}, "own_bonds_Å": {"C2–C5": 1.44, "C5–C7": 1.44, "C7–C9": 1.46, "Ru1–C12": 1.89, "C12–O13": 1.16}, "bader_charge_e": -0.56, "bader_charges_e": {"Ru1": 0.15, "C2": -0.14, "C5": -0.14, "C7": -0.1, "C9": -0.25, "C12": 0.83, "O13": -1.11}, "work_function_eV": {"clean": 5.3, "with_it": 4.72}, "d_band_centre_of_the_bonded_atoms_when_clean_eV": -1.46, "largest_move_of_a_slab_atom_Å": 0.18, "wavenumbers_cm-1": "36i 32 61 101 117 134 171 174 283 300 333 344 354 417 455 473 499 650 660 794 873 895 950 995 1024 1088 1097 1165 1229 1309 1365 1401 1908 2556 2562 2840 2909 3042 3047", "structure_Å": "Ru1 0.00 0.00 1.81; C2 -2.66 1.72 2.25; H3 -3.62 1.32 2.60; H4 -1.81 1.29 2.82; C5 -2.58 3.13 1.98; H6 -3.56 3.70 2.03; C7 -1.39 3.91 2.17; H8 -0.56 3.47 2.74; C9 -1.34 5.33 1.83; H10 -2.31 5.90 2.03; H11 -0.50 5.88 2.28; C12 1.12 -0.90 3.04; O13 1.84 -1.51 3.71; Ru(s) -1.29 -0.94 0.02; Ru(s) 1.63 -0.85 0.06; Ru(s) 0.26 1.66 0.02; Ru(s) -2.52 1.51 0.08; Ru(s) -3.92 3.86 0.02; Ru(s) -1.13 3.90 0.05; Ru(s) -2.53 6.27 0.03"}}, "run_times": ["a search for a fragment's poses with the learned potential PET-MAD (77 atoms): 609 s on 16 vCPUs (AMD EPYC).", "a search for a step's saddles with the learned potential PET-MAD (77 atoms): 3,737 s on 16 vCPUs (AMD EPYC).", "rev-vdW-DF2 search for a saddle and its ends in our DFT code, with the learned potential PET-MAD choosing the steps, 2 runs (77 atoms): 533 to 867 s each on 16 vCPUs (AMD EPYC).", "rev-vdW-DF2 relaxation of a slab in our DFT code (64 atoms): 29 s on 16 vCPUs (AMD EPYC).", "rev-vdW-DF2 single point on a slab in our DFT code, with a search for lower electronic states, 3 runs (64 to 77 atoms): 18 to 418 s each on 16 vCPUs (AMD EPYC).", "r²SCAN+rVV10 single point on a slab in our DFT code, with a search for lower electronic states, 2 runs (64 to 77 atoms): 115 to 183 s each on 16 vCPUs (AMD EPYC).", "optB88-vdW single point on a slab in our DFT code, with a search for lower electronic states, 2 runs (64 to 77 atoms): 35 to 50 s each on 16 vCPUs (AMD EPYC).", "RPBE single point on a slab in our DFT code, with a search for lower electronic states, 2 runs (64 to 77 atoms): 31 to 46 s each on 16 vCPUs (AMD EPYC).", "searches for saddles and their ends with a learned potential, and not DFT (77 atoms): 17 s on one shared H100.", "rev-vdW-DF2 force constants of an adsorbate by finite differences in our DFT code, 3 runs (77 atoms): 424 to 630 s each on 16 vCPUs (AMD EPYC)."]}